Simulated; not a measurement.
{"formula": "Fe2Co5AlB2", "space_group": "P4/mbm", "property": "plasma frequency and Fermi velocity", "method": {"name": "r²SCAN", "program": "The DFT code and BoltzTraP2 26.3.1", "known_error": "In our tests on 28 metals, its plasma frequencies missed the measured ones by 13% in the median and were mostly too high, most of all in the magnets Fe and FeSn, at 1.7 and 2.6 times the measured."}, "notes": ["BoltzTraP2 interpolated the bands from 285 irreducible k-points. The sums over the Fermi surface are at 300 K, without spin–orbit coupling. The plasma frequency is Drude's, unscreened. All electrons are taken to have one mean free path λ, which isn't calculated. Correlations that make electrons heavier are left out.", "These are the figures of the magnetic order that is given, and can change much with that order.", "The remaining notes are on the crystal's structure and ground state.", "r²SCAN puts the magnetic metals Cr, Fe and Co too low in energy beside many of their compounds, so one that has been made can seem unstable, most of all where that element is among its competing phases.", "r²SCAN can give a metal moments that are too large, or that the real one lacks, and can choose the wrong order."], "structure": {"cell": {"a": 8.448, "c": 2.802}, "sites": [["Fe", "4g", 0.1767, 0.6767, 0], ["Co", "2c", 0, 0.5, 0.5], ["Co", "8j", 0.0706, 0.2176, 0.5], ["Al", "2a", 0, 0, 0], ["B", "4g", 0.3759, 0.8759, 0]], "relaxed_in": "r²SCAN", "starting_structure": "a calculated one from the Alexandria database"}, "values": {"plasma_frequency_eV": 2.76, "rms_fermi_velocity_1e5_m_per_s": 3.13, "resistivity_times_mean_free_path_1e-16_ohm_m2": 22.3, "lowest_plasma_frequency_eV": 2.51, "highest_plasma_frequency_eV": 3.2, "resistivity_times_mean_free_path_along_best_axis_1e-16_ohm_m2": 16.1, "resistivity_times_mean_free_path_along_worst_axis_1e-16_ohm_m2": 27.7, "spin_polarisation_of_current_percent": 72}, "ground_state": {"method": "r²SCAN", "program": "dft", "energy_above_hull_meV_per_atom": 83, "magnetic_order": "ferromagnetic"}, "notes_on_the_results": {"notes": ["The plasma frequency is 2.51 eV in the ab plane and 3.20 along c, with a root mean square of 2.76.", "The resistivity times λ is 27.7 × 10⁻¹⁶ Ω m² in the ab plane and 16.1 along c, with a harmonic mean of 22.3.", "The mean plasma frequency is 2.56 eV for the majority spin and 1.03 eV for the minority spin, which add in squares. In these sums the two spins have 0.20 and 0.10 states per eV and atom, with root-mean-square velocities of 3.56 and 2.04 × 10⁵ m/s. With one relaxation time, the current's spin polarisation is 72%, in favour of the majority spin."]}, "run_times": {"this_property": ["r²SCAN single point with band energies, 8 runs (20 atoms, 450 k-points, spin-polarised): from 37 s (bands at 54 k-points) to 96 s (bands at 160 k-points) on 16 vCPUs (Intel Xeon), summing to 8.3 min.", "BoltzTraP2, band interpolation and Boltzmann transport, 3 runs (20 atoms): from 6 s (20 bands, 122 irreducible k-points) to 8 s (19 bands, 54 irreducible k-points) on 4 vCPUs (Intel Xeon), summing to 21 s.", "Together these used 2.2 vCPU-hours."]}}